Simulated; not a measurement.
{"formula": "Na2CrF4", "space_group": "P2_1/c", "property": "refractive index and optical absorption", "method": {"name": "r²SCAN+U by independent particles, moved to HSE06's gap, without excitons, local fields, phonons or spin–orbit coupling", "program": "dft", "known_error": "We have no test on magnets, and in our tests on 54 other crystals with direct gaps over 1.2 eV, it missed the refractive index measured below the gap by 3% on average."}, "notes": ["In a magnet one shift for all transitions is crude, and those within an ion's own shell, which colour many such crystals, are missing.", "The onsets share the error of HSE06's gap. In our tests on 44 magnetic insulators of 3d metals, HSE06 missed the measured gap, mostly an edge of absorption, by 0.7 eV on average, and was usually too wide.", "The remaining notes are on the crystal's structure and ground state.", "In our tests on five chlorides and bromides, the gap in r²SCAN with a U was up to 1.5 eV too narrow. We have tested no fluoride, whose gap may be several eV too narrow.", "r²SCAN+U can choose the wrong magnetic order, or give one to a crystal that really has none."], "caution": "The crystal's structure or ground state is in some doubt; see the notes after the results.", "values": {"refractive_index_at_long_wavelengths": 1.44, "electronic_permittivity": 2.07, "refractive_index_at_589_nm": 1.45, "refractive_index_at_589_nm_by_polarisation": {"along b": 1.44, "at 26° from c": 1.44, "at 23° from a": 1.47}, "birefringence_at_long_wavelengths": 0.021, "birefringence_at_589_nm": 0.028, "abbe_number": 50, "onset_of_direct_absorption_at_1_per_μm_eV": 3.96, "onset_above_band_gap_eV": 0.3, "onset_of_direct_absorption_at_10_per_μm_eV": 8.91, "direct_absorption_at_589_nm_per_μm": 0, "efficiency_of_an_ideal_solar_cell_0.5_μm_thick_by_direct_absorption_percent": 0.0}, "structure": {"cell": {"a": 3.357, "b": 9.36, "c": 5.641, "beta": 92.77}, "sites": [["Na", "4e", 0.4874, 0.1822, 0.5783], ["Cr", "2a", 0, 0, 0], ["F", "4e", 0.0072, 0.6958, 0.6321], ["F", "4e", 0.4307, 0.0486, 0.2416]], "relaxed_in": "r²SCAN+U (U = 1 eV on Cr)", "starting_structure": "a measured one from the Crystallography Open Database"}, "ground_state": {"method": "r²SCAN+U", "program": "dft", "energy_above_hull_meV_per_atom": 68, "magnetic_order": "ferromagnetic", "kind_of_order_is_decided_in_this_method": false}, "notes_on_the_results": {"notes": ["Every transition is moved up by 1.29 eV, which makes the least direct gap 3.87 eV, as in HSE06. The band gap in HSE06 is 3.66 eV, and without a phonon or the flip of a spin nothing is absorbed between the two.", "The transition across r²SCAN+U's least direct gap, at Γ, is forbidden or nearly so: its Kane energy 2|p|²/m is under 0.01 eV. No transition at that point up to 3.0 eV higher has a mean Kane energy of 1 eV.", "Some polarisation reaches 1 per μm at 3.94 eV, and at 4.06 eV all of them do, a spread of 0.13 eV. The first polarisation lies at 34° from a and the last at 32° from c, 85° apart.", "Up to 11 eV, the mean ε₂, smoothed, has peaks of 0.28 at 4.1 eV and 1.5 at 10.0 eV.", "The remaining notes are on the crystal's structure and ground state.", "The lowest calculated mixture of competing phases rests on the fitted energy of Cr, with which that metal's compounds are usually off by 0.1 eV for each of its atoms, and seldom by over 0.3. Alloys and other metal-rich compounds of Cr are left out in r²SCAN+U, and one of them might lower the mixture.", "The magnetic order is undecided, since the lowest states are too close to rank with confidence."]}, "run_times": {"this_property": ["HSE06 single point with band energies (14 atoms, 48 k-points, bands at 4 k-points, spin-polarised): 34 s on 16 vCPUs (AMD EPYC).", "r²SCAN+U single point with independent-particle optics, 2 runs (14 atoms, 220 k-points, spin-polarised): 38 s (1 k-point for the optics, 32 empty bands) and 6.9 min (50 empty bands) on 16 vCPUs (AMD EPYC).", "Together these used 2.2 vCPU-hours."]}}